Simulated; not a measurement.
{"property": "capture of carriers at a defect's level", "host": "Hf₀.₅Zr₀.₅O₂ in hafnia's polar orthorhombic form, with Hf and Zr in alternate (001) planes", "formula": "HfZrO4", "space_group": "Pc", "defect": "Ga on a site of Hf next to a vacancy of O", "symbol": "Ga_Hf–v_O", "level": "(+1/0)", "lies_on": "site 2 of O's 4 kinds (2 Hf and 1 Zr at a mean 2.11 Å in the crystal)", "series": ["Capture at the levels of Ga_Hf–v_O in Hf₀.₅Zr₀.₅O₂ in hafnia's polar orthorhombic form, with Hf and Zr in alternate (001) planes", "Capture at the (+1/0) level of Ga_Hf in Hf₀.₅Zr₀.₅O₂ in hafnia's polar orthorhombic form, with Hf and Zr in alternate (001) planes, alone and with a neighbouring defect", "Capture at the (+1/0) level of v_O in Hf₀.₅Zr₀.₅O₂ in hafnia's polar orthorhombic form, with Hf and Zr in alternate (001) planes, alone and with a neighbouring defect"], "method": "Every value is calculated by DFT, and not measured, in our plane-wave PAW DFT code. Each is under its method's name: the screened hybrid HSE06; DD-r²SCAN, which is r²SCAN with a share of 1/ε∞ = 0.205 of unscreened exact exchange; the middle-range hybrid HISS; or plain r²SCAN, whose gap is too narrow. The cell has 144 sites, on r²SCAN's lattice, with one mean-value k-point and smooth cutoffs centred on 510 eV (HSE06 and HISS) and 540 eV (DD-r²SCAN and r²SCAN). Each charge's start came from a search of many sites, shapes and spins in r²SCAN and HSE06, on an earlier build. HSE06 relaxed those starts. To find two states that a downhill path joins, one charge's structure is then given the other charge and relaxed. Each method relaxed both states at those spins, and followed each along the line through the minima, with closed shells kept unpolarised. Lower electronic states were searched for at both minima's structures, and not at the other points. The points take a looser SCF tolerance than the default, which moved a test's energy by under 0.2 meV. Where the carrier leaves its orbital on the defect, the difference of the two curves is extended as a straight line. Levels have Kumagai and Oba's correction (Phys. Rev. B 89, 195205), and count from that method's own band edges. The ions beyond the cell are added, as a second vibration that a point charge displaces, to the relaxation energies, Huang–Rhys factors, light, barriers and cross-sections. Cross-sections follow Alkauskas, Yan and Van de Walle (Phys. Rev. B 90, 075202), on each method's anharmonic curves. All take HSE06's electron–phonon coupling with the bands within 26 meV of the edge, uncorrected for the cell's charge, and a point charge's Sommerfeld factor at HSE06's harmonic mean mass. That analysis is by our own code. There is no spin–orbit coupling, dispersion term, vibrational entropy or narrowing of the gap by vibrations.", "lab_check": {"result": "This kind missed most of the marks that were set before it was compared with measurements. Only its levels passed. The figures are HSE06's, mostly for Si, Ge and GaN, and no gate oxide or silicon nitride was checked.", "levels": "Passed in HSE06 and DD-r²SCAN, and missed in the other two. 55 of 57 were found, and missed by 0.13 eV on average (10% of the gap), and by up to 0.67. DD-r²SCAN's missed by 0.13, HISS's by 0.18 and r²SCAN's by 0.28. Differences within a host missed by 0.14 eV, which is 90% of their mean size, though those over 0.2 eV had the right sign in 93% of pairs. The only three in oxides (Ga₂O₃ and ZnO) were all about 0.4 eV too shallow (34 to 71% of their depth). HSE06's gaps of GaN and AlN are 8% too narrow, and the other hybrids' 5 to 16% too wide. Oxides' gaps may be further off.", "relaxation_energies": "Missed. 20 were too large by 0.17 eV on average (53% of the measured mean), as an offset and not a factor, and the other hybrids' were larger still. In GaN about 0.07 eV of that comes from how the measured ones are defined. Changes within a host were good to 28%, and those over 0.1 eV had the right sign in 96% of pairs. Ten phonon energies were 37% too low, largely as they leave out the ions beyond the cell.", "light": "Missed. All 16 energies were too low, by 0.45 eV on average (17%; DD-r²SCAN's missed by 12% and HISS's by 11%) and by up to 1.3 in ZnO, though changes over 0.2 eV within a host all had the right sign. Ten widths in GaN were within 11% on average, but their order was unreliable.", "cross_sections": "Missed badly. 30 of 44 got a value. The 16 that release under three times their relaxation energy were off by a median factor of 10, and by up to 10⁵. The other 14 were off by a median factor of about 6,000, and by up to 10¹⁰ or more, nearly all too low, as were all 7 at attractive centres.", "barriers": "Missed. The cross-sections' own had a value for only 11, which missed by 0.02 eV on average, or as much as their size. Of the 16 classical barriers on the curves, 8 were under 0.1 eV, and the rest were 0.12 to 2.3 eV. So a high barrier or a small cross-section here doesn't show that the real capture is slow."}, "known_error": "A random sample, of 69 levels of 25 defects, was repeated in HSE06 in a cell about twice as large, at one k-point. In gaps over 2 eV the levels moved by 0.3% of the gap on average, the relaxation energies by 1.5% of their mean and the barriers by 5% of theirs. In narrower gaps those were 1.3%, 7% and 27%, the last mostly in a few cases. Cross-sections typically moved under twofold, but at worst by over 10⁵ (in Ge). By the later, fuller set of those repeats, about one in nine distances between the minima, and one in seven Huang–Rhys factors, moved by 10% or more. Searching 26 crossings in all coordinates changed their barriers by about 20% of their mean, and lowered 5 by over 0.1 eV. In a small cell, VASP's HSE06 repeated 172 sums of the two relaxation energies to 0.3% of their mean in the wider gaps, and to 0.5% in the narrower. In one more it ended in another electronic state, and was 55% higher. A barrier that rests on an extended curve is rough. Searching 61 defects again, with three times the random moves, found a lower state at 7 of their 183 stable charges (4%).", "definitions": "Q is the mass-weighted distance along the straight line from the higher charge's minimum (x = 0) to the lower's (x = 1). A charge's relaxation energy is its energy at the other's structure above its own minimum. Its phonon energy is from the cell's curvature along Q about that minimum, and its Huang–Rhys factor counts the phonons in its relaxation. A barrier on the curves is the least classical energy at which the two states meet, with the carrier at its band's edge. Tunnelling or a crossing off the line can make a real activation energy far lower, and a repulsive centre's field adds to it. Marcus's is (released − λ)²/4λ, for the mean relaxation energy λ, where the two are within twofold. A capture is inverted if it releases more than the final charge's relaxation energy. Light's energies are vertical ones, between the level and that band's edge. They're given where they lie in the gap and both charges keep the carrier on the defect, and don't show that it glows. A width is at half height, for a Gaussian. It takes one vibration along the line for all those in the cell, and so is narrower than they would give wherever soft and stiff ones both take part. A cross-section is for direct capture by many phonons alone, into one final structure, and is the coefficient over √(3kT/m), with the density-of-states mass. It leaves out capture through excited or hydrogen-like states, other vibrations, Auger capture and light, so a real one can be far larger. The carrier is taken to be in its band, though many oxides trap holes by themselves. A host's atom between the sites, with an empty site beside it, has sometimes just swung aside by about 1 Å, with its bonds whole. A small v is a vacancy.", "notes_with_values_in_HSE06_unless_they_name_another_method": ["In this host HSE06 traps a hole with no defect, about 0.35 eV from its band's edge. So a defect binds one only by as much as its level is deeper than that.", "Some of these results are doubtful; see the notes after them."], "band_gap_eV": {"HSE06": 5.62, "DD-r²SCAN": 6.33, "HISS": 6.49, "r²SCAN": 4.47}, "level_above_valence_band_eV": {"HSE06": 4.11, "DD-r²SCAN": 4.47, "HISS": 4.81, "r²SCAN": 3.24}, "distance_between_the_minima_u½Å": {"HSE06": 3.71, "DD-r²SCAN": 3.75, "HISS": 3.98, "r²SCAN": 3.62}, "longest_move_of_an_atom_Å": {"HSE06": 0.3, "DD-r²SCAN": 0.3, "HISS": 0.32, "r²SCAN": 0.29}, "part_of_each_relaxation_energy_from_ions_beyond_the_cell_eV": 0.29, "states": [{"charge": 1, "net_spin_μB": 0, "structure_in_HSE06": "One Ga lies 0.49 Å from a 7-fold site of Hf, with 5 O at 1.93 to 2.01 Å. A 3-fold site of O is empty, 2.46 Å from the Ga.", "relaxation_energy_eV": {"HSE06": 1.46, "DD-r²SCAN": 1.52, "HISS": 1.67, "r²SCAN": 1.37}, "phonon_energy_meV": {"HSE06": 28, "DD-r²SCAN": 28, "HISS": 29, "r²SCAN": 27}, "Huang_Rhys_factor": {"HSE06": 46.0, "DD-r²SCAN": 47.0, "HISS": 51.0, "r²SCAN": 43.0}}, {"charge": 0, "net_spin_μB": 1, "structure_in_HSE06": "One Ga lies on a 7-fold site of Hf, with 5 O at 1.99 to 2.26 Å. A 3-fold site of O is empty, 2.17 Å from the Ga.", "relaxation_energy_eV": {"HSE06": 1.16, "DD-r²SCAN": 1.2, "HISS": 1.25, "r²SCAN": 1.08}, "phonon_energy_meV": {"HSE06": 25, "DD-r²SCAN": 25, "HISS": 25, "r²SCAN": 24}, "Huang_Rhys_factor": {"HSE06": 39.0, "DD-r²SCAN": 40.0, "HISS": 43.0, "r²SCAN": 36.0}}], "electron_capture": {"reaction": "Ga_Hf–v_O(+1) + e⁻ → Ga_Hf–v_O(0)", "centre": "attractive", "energy_released_eV": {"HSE06": 1.51, "DD-r²SCAN": 1.86, "HISS": 1.69, "r²SCAN": 1.23}, "barrier_rests_on_an_extended_curve_in": "HSE06 and r²SCAN", "barrier_on_the_curves_eV": {"HSE06": 0.04, "HISS": 0.07, "r²SCAN": 0.01}, "Marcus's_barrier_eV": {"HSE06": 0.01, "DD-r²SCAN": 0.05, "HISS": 0.01, "r²SCAN": 0.0}, "emitted_light_eV": {"HSE06": 0.35, "DD-r²SCAN": 0.66, "HISS": 0.44, "r²SCAN": 0.15}, "its_width_at_0_K_eV": {"DD-r²SCAN": 0.46}, "absorbed_light_that_frees_the_carrier_eV": {"HSE06": 2.97, "DD-r²SCAN": 3.39, "HISS": 3.35, "r²SCAN": 2.59}, "doubts_on_the_cross_section": "A value over 2.4e-14 cm² passes what s-wave scattering allows at 300 K, so it only shows that the capture is very fast.", "direct_multiphonon_cross_section_at_300_K_cm²": {"HSE06": 1.7e-14, "DD-r²SCAN": 1.3e-15, "HISS": 1e-14, "r²SCAN": 4e-14}, "its_range_among_the_hybrids_in_decades": 1.1, "in_HSE06": {"coupling_eV_per_u½Å": 0.011, "coupling_taken_at": "Ga_Hf–v_O(0)", "Sommerfeld_factor_at_300_K": 9.2, "coefficient_at_300_K_cm³_per_s": 1.5e-07, "cross_section_cm²": {"150 K": 2.8e-14, "450 K": 1.4e-14}, "its_activation_energy_near_300_K_eV": -0.02}}, "hole_capture": {"reaction": "Ga_Hf–v_O(0) + h⁺ → Ga_Hf–v_O(+1)", "centre": "neutral", "energy_released_eV": {"HSE06": 4.11, "DD-r²SCAN": 4.47, "HISS": 4.81, "r²SCAN": 3.24}, "Marcus's_barrier_eV": {"HSE06": 1.5, "DD-r²SCAN": 1.77, "HISS": 1.92, "r²SCAN": 0.83}, "emitted_light_eV": {"HSE06": 2.65, "DD-r²SCAN": 2.94, "HISS": 3.14, "r²SCAN": 1.87}, "its_width_at_0_K_eV": {"HSE06": 0.55, "DD-r²SCAN": 0.56, "HISS": 0.58, "r²SCAN": 0.53}, "absorbed_light_that_frees_the_carrier_eV": {"HSE06": 5.27, "DD-r²SCAN": 5.67, "HISS": 6.06, "r²SCAN": 4.32}, "direct_multiphonon_cross_section_at_300_K_cm²": {"HSE06": "under 1e-24", "DD-r²SCAN": "under 1e-24", "HISS": "under 1e-24", "r²SCAN": 3.3e-23}, "in_HSE06": {"coupling_eV_per_u½Å": 0.0036, "coupling_taken_at": "Ga_Hf–v_O(+1)", "Sommerfeld_factor_at_300_K": 1.0}}, "agreement_between_methods": {"the_level_lies": {"in the gap's upper half": "HSE06, DD-r²SCAN, HISS and r²SCAN"}, "the_lower_barrier_on_the_curves_is": {"the electron's": "HSE06, DD-r²SCAN, HISS and r²SCAN"}, "the_electron's_capture_is": {"inverted": "HSE06, DD-r²SCAN, HISS and r²SCAN"}, "the_hole's_capture_is": {"inverted": "HSE06, DD-r²SCAN, HISS and r²SCAN"}, "range_of_λ_among_the_hybrids_as_percent_of_its_mean": 11}, "atoms_in_HSE06": {"orbital_that_takes_the_carrier": "By Löwdin's projections at x = 0.5 and one k-point, which can make like atoms differ, it has 37% on Ga1 (mostly p), 14% on Zr1 (mostly d), 10% on Hf1 (mostly d) and 6% on O3 (mostly p), and 2% on the half of the atoms that is furthest from the defect.", "bonds_and_near_distances_that_change_most_Å_from_+1_to_0": ["Hf1–Ga1 4.316 → 3.973", "Zr1–Ga1 4.266 → 3.988", "O5–Ga1 2.012 → 2.263", "Zr3–O2 2.433 → 2.285", "O2–Ga1 1.935 → 2.061", "O1–Ga1 1.925 → 2.050", "O3–Ga1 1.954 → 2.046", "Zr1–Hf1 3.802 → 3.724", "Zr2–O3 2.220 → 2.144"], "shortest_distances_between_a_vacancy's_neighbours_Å": ["Zr–Hf 3.80 → 3.72 (3.43 in the perfect crystal)", "Zr–Ga 4.27 → 3.99 (3.72 in the perfect crystal)", "Hf–Ga 4.32 → 3.97 (3.77 in the perfect crystal)"], "columns": "atom | place at x = 0, in Å from the defect's middle | move to x = 1, in Å | moments at x = 0 and 1, in μB | Bader charges likewise", "nearest_atoms": ["Ga1 | 0.61 -0.94 0.51 | -0.17 0.23 -0.07 | 0.00 0.37 | 2.00 1.50", "O1 | 1.66 -2.14 1.58 | -0.11 0.07 -0.09 | 0.00 0.00 | -1.38 -1.37", "O3 | 1.71 0.33 -0.49 | 0.25 -0.04 0.00 | 0.00 0.08 | -1.37 -1.36", "O5 | 1.31 -2.12 -0.96 | 0.04 -0.03 -0.09 | 0.00 0.02 | -1.38 -1.37", "O6 | -1.29 2.97 -1.04 | -0.01 0.07 -0.01 | 0.00 0.02 | -1.41 -1.43", "Zr1 | 0.03 2.04 -2.49 | -0.01 -0.04 0.04 | 0.00 0.10 | 2.71 2.67", "Hf1 | -2.54 2.01 0.31 | 0.05 -0.03 -0.01 | 0.00 0.09 | 2.75 2.71", "O7 | -3.13 0.30 -0.55 | -0.02 -0.02 0.03 | 0.00 0.01 | -1.39 -1.39", "O8 | -1.75 0.92 1.90 | -0.05 0.04 0.10 | 0.00 0.02 | -1.37 -1.38", "Zr2 | 2.52 -0.72 -2.27 | 0.02 -0.02 -0.01 | 0.00 0.01 | 2.75 2.75", "Zr3 | -2.65 -0.72 2.73 | -0.01 -0.03 -0.01 | 0.00 0.01 | 2.75 2.74"]}, "curves_in_HSE06": {"columns": "x | Q in u½Å | the cell's energy in eV above its own minimum, of Ga_Hf–v_O(+1) | of Ga_Hf–v_O(0). Brackets mark a point that the curve leaves out, as one charge's electrons are changing their state there or before it, and a dash one that wasn't obtained.", "points": ["-1.37 | -5.06 | 2.609 | –", "-1.02 | -3.77 | 1.410 | –", "-0.68 | -2.51 | 0.610 | (1.982)", "-0.34 | -1.25 | 0.147 | (1.443)", "0.00 | 0.00 | 0.000 | 0.872", "0.25 | 0.93 | 0.077 | 0.515", "0.50 | 1.86 | 0.304 | 0.238", "0.75 | 2.78 | 0.672 | 0.061", "1.00 | 3.71 | 1.173 | 0.000", "1.38 | 5.12 | 2.160 | 0.148", "1.76 | 6.54 | 3.390 | 0.600", "2.17 | 8.03 | 4.864 | 1.391", "2.60 | 9.66 | 6.565 | 2.579"]}, "host_crystal": {"primitive_cell_Å": ["0.0000 5.0511 0.0000", "-0.0077 0.0000 5.0781", "5.2654 0.0000 -0.0080"], "supercell_matrix": [[-2, 1, -1], [1, -2, -1], [-1, -2, 1]], "nearest_image_Å": 12.5, "means_over_directions_in_r²SCAN": {"optical_permittivity": 4.88, "static_permittivity": 23.6, "mean_longitudinal_optical_phonon_meV": 83}, "masses_of_one_band_and_valley_in_HSE06": {"electron": {"density_of_states": 1.8, "harmonic_mean": 1.8}, "hole": {"density_of_states": 2.5, "harmonic_mean": 1.7}}}, "notes_on_the_results": {"notes_with_values_in_HSE06_unless_they_name_another_method": ["This Ga_Hf–v_O(+1) lies 0.04 eV above the lowest that was found at that charge. The level between the two charges' lowest states is at 4.15 eV from the valence band's edge.", "Ga_Hf–v_O(0) is never the lowest charge (a negative U), by at least 0.41 eV: +1 and -1 are equal at 3.74 eV from the valence band's edge.", "When the lowest Ga_Hf–v_O(+1) was given an electron, it relaxed to a state 0.08 eV above the lowest Ga_Hf–v_O(0)."]}, "run_times": ["HSE06 relaxation and search for lower electronic states in our DFT code, 4 runs (143 atoms): 27 to 32 s each on one H100.", "HSE06 in our DFT code: both charges' relaxations, the points of both curves, and the searches for lower electronic states (143 atoms): 189 s on one H100.", "HSE06 relaxation of the perfect supercell, and band edges in the primitive cell, in our DFT code (144 atoms): 24 s on one H200.", "HSE06 electron–phonon couplings with the band edges in our DFT code (143 atoms): 142 s on one H100.", "DD-r²SCAN in our DFT code: both charges' relaxations, the points of both curves, and the searches for lower electronic states (143 atoms): 265 s on one H100.", "DD-r²SCAN relaxation of the perfect supercell, and band edges in the primitive cell, in our DFT code (144 atoms): 24 s on one H200.", "HISS in our DFT code: both charges' relaxations, the points of both curves, and the searches for lower electronic states (143 atoms): 282 s on one H100.", "HISS relaxation of the perfect supercell, and band edges in the primitive cell, in our DFT code (144 atoms): 34 s on one H200.", "r²SCAN in our DFT code: both charges' relaxations, the points of both curves, and the searches for lower electronic states (143 atoms): 966 s on 32 vCPUs (AMD EPYC 9755).", "r²SCAN relaxation of the perfect supercell, and band edges in the primitive cell, in our DFT code (144 atoms): 17 s on 32 vCPUs (AMD EPYC)."]}